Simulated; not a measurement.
{"formula": "HfNb8", "space_group": "C2/m", "property": "relaxed structure and formation energy", "method": {"name": "r²SCAN", "program": "dft", "known_error": "On alloys and other crystals with few anions or none in our tests, it missed measured formation enthalpies by 0.05 eV per atom and volumes by 1.5% on average. Its competing phases and elements may have used any of our builds. Put on one zero, their energies agreed within 0.13 meV per atom in nine of ten, but about one magnetic run in fifty ended in another state."}, "notes": ["A learned potential took the relaxation's first steps, and DFT finished it. No distortion of lower symmetry was looked for, except any that an order of spins or orbitals brings, so the crystal may be unstable against one.", "The values with spin–orbit coupling rest on a further run, with no atom moved. All the others leave it out.", "The hull is built from a list of measured and predicted phases of these elements, in the same method. Most of those were relaxed by a learned potential and then loosely by DFT, which in a few left the potential's cell as it was.", "In our tests the cohesive energies of 22 transition metals missed by 0.4 eV per atom on average, and a compound carries its elements' errors in proportion.", "The states at the Fermi level are averaged over about 0.1 eV.", "A label such as Nb1 counts that element's sites, in the structure's order.", "The formation energy is relative to hcp Hf and bcc Nb.", "Our list of phases has no other structure of this formula, so none was compared."], "structure": {"cell": {"a": 10.522, "b": 3.324, "c": 10.025, "beta": 108.67}, "sites": [["Hf", "2a", 0, 0, 0], ["Nb", "4i", 0.002, 0, 0.3317], ["Nb", "4i", 0.325, 0, 0.1159], ["Nb", "4i", 0.3273, 0, 0.7663], ["Nb", "4i", 0.3372, 0, 0.4469]], "relaxed_in": "r²SCAN", "before_relaxation": {"source": "a guess, made by putting other elements into another crystal's structure, and relaxing or resizing it with learned potentials", "space_group": "C2/m", "cell": {"a": 10.666, "b": 3.325, "c": 10.085, "beta": 110.08}, "sites": [["Hf", "2a", 0, 0, 0], ["Nb", "4i", 0.0018, 0, 0.3312], ["Nb", "4i", 0.3247, 0, 0.1149], ["Nb", "4i", 0.3254, 0, 0.7658], ["Nb", "4i", 0.3365, 0, 0.4468]]}}, "values": {"formation_energy_eV_per_atom": 0.02, "energy_above_hull_meV_per_atom": 20, "cohesive_energy_eV_per_atom": 6.4, "band_gap_eV": 0.0, "states_at_fermi_level_per_eV_per_atom": 1.36, "unenhanced_sommerfeld_coefficient_mJ_per_K2_per_mol_of_atoms": 3.21, "density_g_per_cm3": 9.22, "volume_Å3_per_atom": 18.45, "magnetic_order": "none", "formation_energy_with_spin_orbit_eV_per_atom": 0.018, "band_gap_with_spin_orbit_eV": 0.0, "states_at_fermi_level_with_spin_orbit_per_eV_per_atom": 1.36, "dimensions_of_bonding": 3, "is_polar": false, "nearest_neighbours_Å": {"Nb–Nb": 2.82, "Hf–Nb": 2.97}, "neighbours": {"Hf": "12 Nb at 2.97 to 3.32 Å and 2 Hf at 3.32 Å", "Nb1": "13 Nb (8 at 2.84 to 2.90 and 5 at 3.28 to 3.39 Å) and 1 Hf at 3.32 Å", "Nb2": "11 Nb (6 at 2.82 to 2.89 and 5 at 3.28 to 3.51 Å) and 3 Hf (2 at 2.98 and 1 at 3.24 Å)", "Nb3": "12 Nb (6 at 2.82 to 2.84 and 6 at 3.24 to 3.51 Å) and 2 Hf at 2.97 Å", "Nb4": "14 Nb at 2.82 to 3.34 Å"}, "lowest_mixture_of_other_formulas": [{"formula": "Nb", "share_of_atoms": 0.889}, {"formula": "Hf", "share_of_atoms": 0.111}], "energy_above_that_mixture_meV_per_atom": 20}, "notes_on_the_results": {"notes": ["The relaxed crystal is itself among the listed phases, one built by analogy with a form of HfNb₆Mo₂.", "No lower state came from starting with parallel or opposed spins."]}, "run_times": {"relaxation_and_ground_state": ["The learned potential PET-MAD, first guess at the structure, which DFT may not use (9 atoms): 13 s on 4 vCPUs (AMD EPYC).", "r²SCAN single point, 2 runs (9 atoms): 17 s (225 k-points, light settings) and 25 s (80 k-points, spin-polarised) on 4 vCPUs (AMD EPYC).", "r²SCAN single point, 22 runs (9 atoms): from 9 s to 16 s (both of those: 225 k-points, spin-polarised, light settings) on 16 vCPUs (AMD EPYC), summing to 4.2 min.", "r²SCAN relaxation, 2 runs (9 atoms): 16 s (240 k-points, 8 steps) and 17 s (540 k-points, 5 steps) on 16 vCPUs (AMD EPYC).", "r²SCAN single point with band energies (9 atoms, 288 k-points, bands at 420 k-points): 18 s on 16 vCPUs (AMD EPYC).", "r²SCAN single point with density of states (9 atoms, 135 k-points, 1,080-point k-mesh for the density of states): 14 s on 16 vCPUs (AMD EPYC).", "r²SCAN+SOC single point with density of states (9 atoms, 135 k-points, 1,080-point k-mesh for the density of states): 44 s on 16 vCPUs (AMD EPYC).", "Together these used 99 vCPU-minutes."]}}